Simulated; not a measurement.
{"formula": "PtIn2Bi2Se2", "space_group": "C2/m", "property": "orbital make-up of the electronic states", "method": {"name": "r²SCAN+rVV10, with Löwdin's projections of the states", "program": "our DFT code", "known_error": "In our tests on 61 crystals, our DFT code and VASP agreed within 0.05 eV on a centre and 1 point on a share nine times in ten, but another choice of orbitals often changes a share by 10 to 60% of itself, and typically moves a centre by 0.1 eV, or by 0.3 for an early metal's d and 0.7 for a metal's p."}, "notes": ["Our DFT code projects the states on free atoms' orbitals, made orthogonal by Löwdin's method, and our own script averages over energy, so counts and shares are approximate.", "A shell's centre is the mean energy of the middle 80% of its filled states, over all its element's atoms, and its marks are the means around their 10% and 90% points. Its count includes its share of the bonds, so a formally empty shell has one too.", "Energies are from the Fermi level, and states are counted down to −12 eV, or −17 for In 5s, In 5p, Bi 6s, Bi 6p and Se 4p. A shell may have gaps between its marks, so its centre is a mean and needn't be a level. Weight in a distant band can pull a mark far out, and the centre too.", "Densities of states are of both spins, and are converged to about 5%, except beside narrow peaks and in dips. Those at the Fermi level are averaged over about 0.1 eV, so beside a steep edge they take in its tail.", "The rest of the states lies in shells that aren't named, such as most elements' outer s, or in no orbital, as between the atoms. Most metals' empty p shells aren't projected on, so their neighbours' counts and shares take in part of that weight.", "These states are calculated without spin–orbit coupling, which would split Bi 6p, In 5p, Pt 5d and Se 4p."], "structure": {"cell": {"a": 15.727, "b": 3.94, "c": 6.306, "beta": 108.33}, "sites": [["Pt", "2a", 0, 0, 0], ["In", "4i", 0.1633, 0, 0.2849], ["Bi", "4i", 0.4476, 0, 0.2427], ["Se", "4i", 0.2223, 0, 0.735]], "relaxed_in": "r²SCAN+rVV10", "starting_structure": "a calculated one from the Alexandria database"}, "values": {"filled_shells": {"Pt 5d": {"electrons_per_atom": 9.0, "centre_eV": -3.61, "lower_mark_eV": -4.8, "upper_mark_eV": -2.4}, "In 5s": {"electrons_per_atom": 1.2, "centre_eV": -5.35, "lower_mark_eV": -9.0, "upper_mark_eV": -1.3}, "In 5p": {"electrons_per_atom": 1.7, "centre_eV": null, "lower_mark_eV": null, "upper_mark_eV": -1.1}, "Bi 6s": {"electrons_per_atom": 1.9, "centre_eV": -10.86, "lower_mark_eV": -12.1, "upper_mark_eV": -5.7}, "Bi 6p": {"electrons_per_atom": 2.9, "centre_eV": -2.8, "lower_mark_eV": -6.0, "upper_mark_eV": -0.4}, "Se 4p": {"electrons_per_atom": 4.5, "centre_eV": -3.13, "lower_mark_eV": -5.9, "upper_mark_eV": -1.4}}, "states_at_the_fermi_level_per_eV_per_atom": 0.34, "mean_states_per_eV_per_atom_in_ranges_from_the_fermi_level": {"−1.5 to 0 eV": 0.41, "−0.3 to 0 eV": 0.35, "0 to 0.3 eV": 0.3, "0 to 1.5 eV": 0.28}, "shares_at_the_fermi_level_percent": {"Bi 6p": 59, "Se 4p": 11, "In 5p": 9, "Pt 5d": 7, "In 5s": 6, "Bi 6s": 3, "the rest": 4}, "states_at_the_fermi_level_per_eV_per_atom_of_its_element": {"Pt 5d": 0.17, "In 5s": 0.067, "In 5p": 0.11, "Bi 6s": 0.032, "Bi 6p": 0.7, "Se 4p": 0.13}}, "ground_state": {"method": "r²SCAN+rVV10", "program": "our DFT code", "energy_above_hull_meV_per_atom": 60, "magnetic_order": "none"}, "notes_on_the_results": {"notes": ["Part of In 5p lies far down, among the s bands, which pull its lower mark down to −13.3 eV, and can pull its centre too, which comes out at −4.81 eV, so neither is given as a value.", "Within 1.5 eV of the Fermi level the density of states, per eV and atom and averaged over about 0.1 eV, is highest (0.85) at the lower end of that range. Within 1.5 eV of the Fermi level it is lowest (0.24) at +1.10 eV.", "The remaining notes are on the crystal's structure and ground state.", "Spin–orbit coupling takes the ground state's density of states at the Fermi level from 0.34 to 0.42 per eV per atom."]}, "run_times": {"this_property": ["Our DFT code, r²SCAN+rVV10 single point with density of states (7 atoms, 486 k-points, 3,179-point k-mesh for the density of states): 50 s on 16 vCPUs (AMD EPYC)."]}}